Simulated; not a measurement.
{"formula": "In4GeSb2Te", "space_group": "I-42m", "property": "second-order optical susceptibility", "method": {"name": "r²SCAN perturbation theory to third order, for the electrons at low frequency with the ions held, on the structure from r²SCAN+rVV10", "program": "The DFT code, with our own scripts for the figures over directions", "known_error": "The error of these figures isn't known, since our tests against measurement counted no such run."}, "notes": ["The response has local fields but no excitons, and keeps r²SCAN's own gap, which is about 0.2 eV on its k-mesh, though a mesh can miss the band edges.", "A direction in square brackets is a lattice vector's.", "The remaining notes are on the crystal's structure and ground state.", "Without spin–orbit coupling, a narrow gap in r²SCAN+rVV10 of a compound of Sb, Te, Hg or Tl can be too wide as well as too narrow.", "With spin–orbit coupling a gap in r²SCAN+rVV10 is usually too narrow, so it needn't be nearer the real one than the gap without."], "caution": "Some of these results are doubtful; see the notes after them.", "values": {"powder_d_pm_per_V": null, "largest_d_with_pump_and_harmonic_polarised_alike_pm_per_V": null}, "structure": {"cell": {"a": 6.442, "c": 12.903}, "sites": [["In", "8i", 0.2283, 0.2283, 0.1225], ["Ge", "2a", 0, 0, 0], ["Sb", "4d", 0, 0.5, 0.25], ["Te", "2b", 0, 0, 0.5]], "relaxed_in": "r²SCAN+rVV10", "starting_structure": "a calculated one from the Materials Project"}, "ground_state": {"method": "r²SCAN+rVV10", "program": "dft", "energy_above_hull_meV_per_atom": 6, "magnetic_order": "none"}, "notes_on_the_results": {"notes": ["This run failed a check, so its figures are only in these notes, as calculated, and aren't given as values. In r²SCAN+rVV10 the gap is only 0.14 eV, under our limit of 0.3 eV, below which a response of third order may be far off. In r²SCAN+rVV10 the least direct gap is only 0.14 eV, under our limit of 0.7 eV, below which a response of third order depends strongly on the gap, and may not be converged.", "d = χ⁽²⁾/2 in pm/V, with x, y and z along a, b and c: d₁₄ = −748, and symmetry gives the rest.", "Kurtz and Perry's root mean square over orientations, as for a powder, is 632 pm/V. With the pump and its harmonic polarised alike, d reaches 864 pm/V, along [221].", "The electrons' refractive index at low frequency is 3.947 for light polarised across c and 3.886 along it. Miller's ratio, the powder's d over the cube of the mean susceptibility of 14.4, is 0.211 pm/V. The run bounds its own numerical error at 1.41 pm/V in an entry of d.", "Spin–orbit coupling, which this response leaves out, closes the crystal's calculated gap, and if it closes the real one these values don't hold."]}, "run_times": {"this_property": ["r²SCAN DFPT Raman tensors and χ⁽²⁾ with their ground state (8 atoms, 4×4×4 k-mesh, 7×7×7 k-mesh for the density and further k-points of its own for the field's response): 33 min on 16 vCPUs (AMD EPYC)."]}}